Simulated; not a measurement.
{"formula": "Tl5MnCl8", "space_group": "Cmmm", "property": "Bader charges", "method": {"name": "r²SCAN+U+rVV10 (U = 1.7 eV on Mn), with Bader's analysis of the density", "program": "our DFT code", "known_error": "In our tests on over 100 crystals, our DFT code's and VASP's mean charges of an element differed by 0.01 e in the median, and by about 0.3 e at most, in perchlorates, where our DFT code's match a calculation with all the electrons."}, "notes": ["Sites are numbered by element in the order of the structure's list, and are given only where an element's atoms differ by 0.05 e or more.", "A Bader charge is not an oxidation state: in a salt it's usually smaller, and in an alloy it also counts how the atoms share the space.", "Our own script averages the atoms' charges, and gives any maximum of the density on a bond between two like atoms of a non-metal or metalloid to those atoms.", "The values leave out spin–orbit coupling.", "The remaining notes are on the crystal's structure and ground state.", "In our tests on five chlorides and bromides, the gap in r²SCAN with a U was up to 1.5 eV too narrow.", "r²SCAN+U+rVV10 can choose the wrong magnetic order, or give one to a crystal that really has none."], "caution": "The crystal's structure or ground state is in some doubt; see the notes after the results.", "values": {"mean_charges_e": {"Tl": 0.75, "Mn": 1.62, "Cl": -0.67}, "charges_of_unlike_sites_e": {"Cl1": -0.73, "Cl2": -0.72, "Cl3": -0.61}, "mean_basin_volumes_Å3": {"Tl": 32.5, "Mn": 9.7, "Cl": 31.2}}, "structure": {"cell": {"a": 8.818, "b": 12.488, "c": 8.838}, "sites": [["Tl", "2a", 0, 0, 0], ["Tl", "8m", 0.25, 0.25, 0.2523], ["Mn", "2d", 0, 0, 0.5], ["Cl", "4i", 0, 0.2523, 0], ["Cl", "4j", 0, 0.21, 0.5], ["Cl", "8o", 0.1879, 0, 0.3152]], "relaxed_in": "r²SCAN+U+rVV10 (U = 1.7 eV on Mn)", "starting_structure": "a calculated one, made by putting other elements into a structure from the Materials Project or the Crystallography Open Database and relaxing it with the learned potential PET-OMat"}, "ground_state": {"method": "r²SCAN+U+rVV10", "program": "our DFT code", "energy_above_hull_meV_per_atom": 115, "magnetic_order": "antiferromagnetic", "kind_of_order_is_decided_in_this_method": false}, "notes_on_the_results": {"notes": ["The basins leave out 13% of the cell, where the density is under 0.001 electrons per bohr³.", "The remaining notes are on the crystal's structure and ground state.", "The magnetic order is undecided, since the lowest states are too close to rank with confidence.", "The ground state's band edges weren't searched for again with spin–orbit coupling, so its gap with that may be too wide."]}, "run_times": {"this_property": ["Our DFT code, r²SCAN+U+rVV10 single point with Bader charges (28 atoms, 96 k-points, spin-polarised): 2.3 min on 16 vCPUs (Intel Xeon)."]}}